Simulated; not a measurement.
{"formula": "Y2MnB6", "space_group": "Pbam", "property": "electric field gradients and quadrupole couplings", "method": {"name": "r²SCAN", "program": "dft", "known_error": "In our tests on 74 crystals, none a known magnet or with a U, 83 quadrupole couplings lay typically 10% from the measured ones, but small ones can be far off, and in four salts with nearly degenerate d orbitals Fe's Mössbauer splittings were mostly 1.6 to 3 times too large."}, "notes": ["The gradients are for atoms at rest. Vzz is the tensor's principal value of largest size. A coupling is the size of eQVzz/h, for the isotope's tabulated quadrupole moment Q (Stone, IAEA, INDC(NDS)-0833, 2021). A site's number counts its element's sites in the structure's order.", "The gradients are those of the magnetic state, whose order, uneven filling of the orbitals or slight distortion can give a site a gradient or an asymmetry that the structure's symmetry forbids. Where it makes a site's atoms differ, the largest is given. An NQR line leaves out the hyperfine field of that order, which would split it.", "The remaining notes are on the crystal's structure and ground state.", "r²SCAN can give a metal moments that are too large, or that the real one lacks, and can choose the wrong order."], "caution": "Some of these results are doubtful; see the notes after them.", "values": {"sites": {"Y1": {"Vzz_1e21_V_per_m2": 0.39, "asymmetry": 0.76}, "Y2": {"Vzz_1e21_V_per_m2": -2.67, "asymmetry": 0.31}, "Mn": {"Vzz_1e21_V_per_m2": 6.03, "asymmetry": 0.68, "isotope": "55Mn", "quadrupole_coupling_size_MHz": 48.1, "highest_NQR_line_MHz": 13.4}, "B1": {"Vzz_1e21_V_per_m2": 0.5, "asymmetry": 0.79, "Vzz_axis": "along c", "isotope": "11B", "quadrupole_coupling_size_MHz": 0.488, "highest_NQR_line_MHz": 0.268}, "B2": {"Vzz_1e21_V_per_m2": 0.8, "asymmetry": 0.23, "Vzz_axis": "along c", "isotope": "11B", "quadrupole_coupling_size_MHz": 0.781, "highest_NQR_line_MHz": 0.394}, "B3": {"Vzz_1e21_V_per_m2": 0.73, "asymmetry": 0.31, "Vzz_axis": "at 66° to its shortest bond (to B)", "isotope": "11B", "quadrupole_coupling_size_MHz": 0.714, "highest_NQR_line_MHz": 0.363}, "B4": {"Vzz_1e21_V_per_m2": 0.9, "asymmetry": 0.8, "Vzz_axis": "along c", "isotope": "11B", "quadrupole_coupling_size_MHz": 0.88, "highest_NQR_line_MHz": 0.484}, "B5": {"Vzz_1e21_V_per_m2": -0.79, "asymmetry": 0.88, "Vzz_axis": "towards a neighbouring B", "isotope": "11B", "quadrupole_coupling_size_MHz": 0.773, "highest_NQR_line_MHz": 0.434}, "B6": {"Vzz_1e21_V_per_m2": 0.58, "asymmetry": 0.49, "Vzz_axis": "along c", "isotope": "11B", "quadrupole_coupling_size_MHz": 0.567, "highest_NQR_line_MHz": 0.295}}}, "structure": {"cell": {"a": 9.167, "b": 11.546, "c": 3.57}, "sites": [["Y", "4g", 0.0564, 0.1287, 0], ["Y", "4g", 0.1767, 0.4148, 0], ["Mn", "4g", 0.1389, 0.6795, 0], ["B", "4h", 0.0164, 0.2884, 0.5], ["B", "4h", 0.0526, 0.5672, 0.5], ["B", "4h", 0.1088, 0.9699, 0.5], ["B", "4h", 0.1331, 0.8142, 0.5], ["B", "4h", 0.2085, 0.2347, 0.5], ["B", "4h", 0.2532, 0.0811, 0.5]], "relaxed_in": "r²SCAN", "starting_structure": "a guess, made by putting other elements into a known structure and scaling its cell"}, "ground_state": {"method": "r²SCAN", "program": "dft", "energy_above_hull_meV_per_atom": 19, "magnetic_order": "antiferromagnetic"}, "notes_on_the_results": {"notes": ["By Löwdin's projections, B2's p orbital along the axis of Vzz holds 0.86 electrons, and the two across it 0.87 each on average; B4's p orbital along the axis of Vzz holds 0.85 electrons, and the two across it 0.87 each on average; B5's p orbital along the axis of Vzz holds 0.89 electrons, and the two across it 0.85 each on average. These counts move charge from anions to cations, so they compare only between sites with like neighbours, and to about 0.03 electron. In our tests an imbalance of under 0.2 electron followed the gradient poorly.", "At Y1, Y2 and Mn, a coarser mesh of k-points may change the gradient by up to a quarter, or by 0.04 × 10²¹ V/m² where it is small.", "Where the asymmetry is near 1, Vzz's sign and axis say little."]}, "run_times": {"this_property": ["r²SCAN single point with electric field gradients, 2 runs (36 atoms, spin-polarised): 2.0 min (144 k-points) and 3.7 min (264 k-points) on 16 vCPUs (Intel Xeon).", "r²SCAN single point (36 atoms, 240 k-points, spin-polarised): 5.2 min on 16 vCPUs (Intel Xeon).", "Together these used 2.9 vCPU-hours."]}}